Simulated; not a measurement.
{"formula": "Ba2CuMgV2F14", "space_group": "C2/c", "property": "Bader charges", "method": {"name": "r²SCAN+U (U = 1 eV on V), with Bader's analysis of the density", "program": "our DFT code", "known_error": "In our tests on over 100 crystals, our DFT code's and VASP's mean charges of an element differed by 0.01 e in the median, and by about 0.3 e at most, in perchlorates, where our DFT code's match a calculation with all the electrons."}, "notes": ["Sites are numbered by element in the order of the structure's list, and are given only where an element's atoms differ by 0.05 e or more.", "A Bader charge is not an oxidation state: in a salt it's usually smaller, and in an alloy it also counts how the atoms share the space.", "Our own script averages the atoms' charges, and gives any maximum of the density on a bond between two like atoms of a non-metal or metalloid to those atoms.", "The remaining notes are on the crystal's structure and ground state.", "r²SCAN+U can choose the wrong magnetic order, or give one to a crystal that really has none."], "caution": "The crystal's structure or ground state is in some doubt; see the notes after the results.", "structure": {"cell": {"a": 13.941, "b": 5.202, "c": 14.52, "beta": 92.05}, "sites": [["Ba", "8f", 0.1844, 0.4289, 0.1223], ["Cu", "4a", 0, 0, 0], ["Mg", "4e", 0, 0.9441, 0.25], ["V", "8f", 0.1186, 0.486, 0.3733], ["F", "8f", 0.0044, 0.3835, 0.6633], ["F", "8f", 0.0491, 0.0663, 0.123], ["F", "8f", 0.0767, 0.3042, 0.4862], ["F", "8f", 0.1077, 0.198, 0.2897], ["F", "8f", 0.1391, 0.22, 0.9529], ["F", "8f", 0.1684, 0.2972, 0.7738], ["F", "8f", 0.2533, 0.1013, 0.5919]], "relaxed_in": "r²SCAN+U (U = 1 eV on V)", "starting_structure": "a calculated one from the Materials Project"}, "values": {"mean_charges_e": {"Ba": 1.76, "Cu": 1.39, "Mg": 1.82, "V": 2.11, "F": -0.78}, "charges_of_unlike_sites_e": {"F1": -0.79, "F2": -0.8, "F3": -0.75, "F4": -0.8, "F5": -0.78, "F6": -0.8, "F7": -0.77}, "mean_basin_volumes_Å3": {"Ba": 23.0, "Cu": 9.3, "Mg": 5.1, "V": 7.7, "F": 13.4}}, "ground_state": {"method": "r²SCAN+U", "program": "our DFT code", "energy_above_hull_meV_per_atom": 26, "magnetic_order": "ferrimagnetic", "kind_of_order_is_decided_in_this_method": false}, "notes_on_the_results": {"notes": ["The remaining notes are on the crystal's structure and ground state.", "The magnetic order is undecided, since the lowest states are too close to rank with confidence.", "The crystal has moments on Cu, which has no U, and in our tests on such compounds the gap in r²SCAN+U was typically a third of HSE06's."]}, "run_times": {"this_property": ["Our DFT code, r²SCAN+U single point with Bader charges (40 atoms, 80 k-points, spin-polarised): 2.2 min on 16 vCPUs (AMD EPYC)."]}}